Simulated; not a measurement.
{"formula": "TlInCr2O8", "space_group": "P-3m1", "property": "orbital make-up of the electronic states", "method": {"name": "r²SCAN, with Löwdin's projections of the states", "program": "our DFT code", "known_error": "In our tests on 61 crystals, our DFT code and VASP agreed within 0.05 eV on a centre and 1 point on a share nine times in ten, but another choice of orbitals often changes a share by 10 to 60% of itself, and typically moves a centre by 0.1 eV, or by 0.3 for an early metal's d and 0.7 for a metal's p."}, "notes": ["Our DFT code projects the states on free atoms' orbitals, made orthogonal by Löwdin's method, and our own script averages over energy, so counts and shares are approximate.", "A shell's centre is the mean energy of the middle 80% of its filled states, over all its element's atoms, and its marks are the means around their 10% and 90% points. Its count includes its share of the bonds, so a formally empty shell has one too.", "What a shell has below the lowest energy that is counted, as in the 2s bands of N, O and F, is left out, so its count can be short.", "Energies are from the valence-band top, and states are counted down to −12 eV, or −17 for Tl 6s and In 5s. A shell may have gaps between its marks, so its centre is a mean and needn't be a level. Weight in a distant band can pull a mark far out, and the centre too.", "The shares of the highest filled and the lowest empty state are means over any states that are degenerate with them. Those within 0.3 eV can differ, since a flatter band nearby can outweigh that state.", "The rest of the states lies in shells that aren't named, such as most elements' outer s, or in no orbital, as between the atoms. Most metals' empty p shells aren't projected on, so their neighbours' counts and shares take in part of that weight.", "These states are calculated without spin–orbit coupling, which would split In 5p and Tl 6p.", "The remaining notes are on the crystal's structure and ground state.", "In a chromate or an alkali metal's vanadate, the gap in r²SCAN can be too wide, as four were by 15 to 23% in our tests."], "values": {"filled_shells": {"Tl 6s": {"electrons_per_atom": 1.9, "centre_eV": -1.58, "lower_mark_eV": -4.2, "upper_mark_eV": -0.2}, "Tl 6p": {"electrons_per_atom": 0.4, "centre_eV": -2.5, "lower_mark_eV": -4.0, "upper_mark_eV": -0.9}, "In 5s": {"electrons_per_atom": 0.4, "centre_eV": -5.68, "lower_mark_eV": -5.7, "upper_mark_eV": -4.1}, "In 5p": {"electrons_per_atom": 0.6, "centre_eV": -3.9, "lower_mark_eV": -4.7, "upper_mark_eV": -1.3}, "Cr 3d": {"electrons_per_atom": 3.9, "centre_eV": -3.51, "lower_mark_eV": -4.6, "upper_mark_eV": -2.4}, "O 2p": {"electrons_per_atom": 4.7, "centre_eV": -1.96, "lower_mark_eV": -4.3, "upper_mark_eV": -0.3}}, "shares_within_0.3_eV_of_the_valence_band_top_percent": {"O 2p": 92, "Tl 6s": 6, "Cr 3d": 1, "the rest": 1}, "shares_within_0.3_eV_of_the_conduction_band_bottom_percent": {"Cr 3d": 53, "O 2p": 36, "Tl 6p": 2, "In 5p": 2, "In 5s": 1, "the rest": 5}, "shares_of_the_highest_filled_state_percent": {"O 2p": 100}, "shares_of_the_lowest_empty_state_percent": {"Cr 3d": 52, "O 2p": 34, "In 5s": 6, "Tl 6p": 1, "the rest": 8}}, "structure": {"cell": {"a": 5.599, "c": 7.5}, "sites": [["Tl", "1a", 0, 0, 0], ["In", "1b", 0, 0, 0.5], ["Cr", "2d", "1/3", "2/3", 0.2539], ["O", "2d", "1/3", "2/3", 0.0412], ["O", "6i", 0.1717, 0.8283, 0.3238]], "relaxed_in": "r²SCAN", "starting_structure": "a calculated one from the Alexandria database"}, "ground_state": {"method": "r²SCAN", "program": "our DFT code", "energy_above_hull_meV_per_atom": 12, "magnetic_order": "none"}, "notes_on_the_results": {"notes": ["The remaining notes are on the crystal's structure and ground state.", "The crystal lies 12 meV per atom above another structure of this formula, one from our own calculations in space group C2/m."]}, "run_times": {"this_property": ["Our DFT code, r²SCAN single point with density of states (12 atoms, 100 k-points, 1,152-point k-mesh for the density of states): 29 s on 16 vCPUs (Intel Xeon)."]}}